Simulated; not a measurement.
{"formula": "CuAuSe4", "space_group": "P2_1/m", "property": "point defect", "of": {"defect": "Se vacancy", "site": ["Se", "2e", 0.5676, 0.25, 0.632]}, "method": {"name": "HSE06 supercell at one k-point, with the atoms held where r²SCAN left them after a search in PBEsol, and corrected for its size", "program": "VASP 6.6.1, with our DFT code for the band gap and the permittivities, and pydefect 0.10.1 for the correction", "known_error": "Seven anion vacancies' levels were 0.5 eV from measured ones on average."}, "notes": ["The remaining notes are on the crystal's structure and ground state.", "r²SCAN puts Cu's and Ag's filled d levels too high, so such a compound's gap is typically 0.6 to 1.1 eV too narrow, and can close."], "values": {"host_band_gap_eV": 0.48, "stable_charges": [0], "transition_levels": []}, "structure": {"cell": {"a": 4.488, "b": 7.453, "c": 8.124, "beta": 93.62}, "sites": [["Cu", "2e", 0.4605, 0.25, 0.3385], ["Au", "2a", 0, 0, 0], ["Se", "2e", 0.5676, 0.25, 0.632], ["Se", "2e", 0.6541, 0.25, 0.0675], ["Se", "4f", 0.1038, 0.4995, 0.3054]], "relaxed_in": "r²SCAN", "starting_structure": "a measured one from the Crystallography Open Database"}, "ground_state": {"method": "r²SCAN", "program": "our DFT code", "energy_above_hull_meV_per_atom": 0, "magnetic_order": "none"}, "notes_on_the_results": {"notes": ["Charges from +2 to −2 were calculated, in a supercell of 48 atoms whose images lie 11.0 Å apart. There, at one mean-value k-point, away from Γ, VASP relaxed 16 defect structures with PBEsol, and then, with r²SCAN, the best at each charge that the defect held. A relaxation stops, often at its first step in the second functional, once it is predicted to gain under 4 meV more in the first or 8 meV in the second, and that gain is counted. One that runs out of steps may have up to 50 meV left. The size correction (after Kumagai and Oba) uses a static permittivity of 12 to 22 by axis. Of three sites it is on the one that is lowest at a charge of 0, by 0.07 and 0.15 eV in PBEsol. Its other charges were started only there, and on another site its levels may differ.", "VASP then ran HSE06 on three of the defect's structures and on the perfect cell, with the atoms held. Those are the states that were stable in r²SCAN or might become so, and the hybrid hasn't tested any other charge. The valence-band top is the perfect cell's highest level, moved by r²SCAN's step from its k-point to the true top, and the gap of 0.5 eV is HSE06's by our DFT code. These values leave out spin–orbit coupling, which widens the ground state's gap by 0.02 eV.", "The defect is neutral at every Fermi level, with no level found in the gap. No positive state was found to be stable in the gap (though the crossing (+1/0) lies only 0.04 eV inside the valence band). No negative state was found to be stable in the gap (though the crossing (0/−1) lies only 0.50 eV inside the conduction band).", "Counting from the valence-band top, the study from r²SCAN's energies, in the same gap, has no level in the gap.", "At a charge of 0, its nearest Cu (at first 2.40 Å away) moves about 0.65 Å outwards, and its 2 nearest Se (at first 2.41 Å away) move by 0.3 to 0.7 Å inwards, and two Se have formed a bond of 2.43 Å."]}, "run_times": {"this_property": ["Our DFT code, r²SCAN single point (12 atoms, 45 k-points): 13 s on 4 vCPUs (Intel Xeon).", "Our DFT code, HSE06 single point with band energies (12 atoms, 54 k-points, bands at 8 k-points): 5.4 min on 16 vCPUs (Intel Xeon).", "Our DFT code, HSE06 single point (12 atoms, 54 k-points): 2.1 min on 16 vCPUs (Intel Xeon).", "Our DFT code, r²SCAN single point with band energies (12 atoms, 72 k-points, bands at 4 k-points): 19 s on 4 vCPUs (Intel Xeon).", "Our DFT code, r²SCAN DFPT Γ-point phonons, permittivity and Born charges with their ground state (12 atoms, 160 k-points, further k-points of its own for the field's response): 6.1 min on 16 vCPUs (AMD EPYC).", "pydefect, finite-size charge corrections, 16 runs: 2 to 3 s each on 4 vCPUs (AMD EPYC), summing to 40 s.", "Its runs, timed or not, include those on the perfect crystal, and the semilocal search for the defect's structures."]}}